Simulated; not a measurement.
{"material": "ZrO2 with Ba on 6.25% of the cation sites and Ta on 12.5% of the cation sites, stress-free", "wanted": "its permittivity, stiffness and piezoelectric constants", "series": ["Fluorite oxides with 2 Ba on cation sites and 4 Ta on cation sites, in a cell of 32 formula units, stress-free: the host changes", "ZrO2 with 2 X on cation sites and 4 Ta on cation sites, in a cell of 32 formula units, stress-free: the element X changes", "ZrO2 with n Ba on cation sites and 2n Ta on cation sites, in a cell of 32 formula units, stress-free: the number n changes"], "method": "Plane-wave PAW DFT in our DFT code, at 0 K, in a neutral periodic cell of 32 formula units, Zr26Ta4Ba2O64, with a smooth cutoff centred at 570 eV (510 in HSE06). Structures were searched with the learned potential PET-MAD, and relaxed on the forces of r²SCAN+rVV10. The cations are in one fixed quasi-random arrangement. The search for the tetragonal phase leans against forms in which Hf and Zr lose their eighth bond, so such a form can lie lower. The cell's edges are relaxed and its angles held, but for the monoclinic one. Values in r²SCAN, PBEsol, LDA and HSE06 are each relaxed again in that functional, on its own lattice. Gaps are between the last filled and the first empty level on four k-points that include Γ, after a search for lower electronic states. Optical permittivities and Born charges are by perturbation theory, on k-points that our DFT code refines. The ions' harmonic response, the stiffness and the Berry phases are by finite differences on the k-point (¼, ¼, ¼), and in HSE06 on those four points.", "definitions": "Permittivities are relative and at fixed strain, stiffnesses are at fixed field, and piezoelectric constants are the proper ones. All are those of one domain, with no part from moving walls, hopping defects or a change of phase. Axes 1, 2 and 3 are x, y and z, which lie along or near each cell's a, b and c. In the polar phase a is the long axis, and c points along the polarisation as counted from the fluorite structure. The tetragonal phase has a cell like the fluorite's, and its fourfold axis is that of its largest shift, which is usually a. d33f is along c, with the plane across it clamped. A mean is a third of the trace. The effective polar frequency is that at which one vibration with all the Born charges' strength would give the ions' part of the permittivity. The shifts are means along axis 3, for a field or a strain along it, and linearity is tested only there. Coordinations are Hoppe's effective ones.", "known_errors": ["Mean errors of r²SCAN+rVV10 against measurements at room temperature, with marks that were set beforehand: monoclinic and polar fluorites' static permittivity, 17% on 4 values (mark 25%); bulk yttria-stabilised zirconia's static permittivity, 21% on 4 values (mark 20%) and 44% on 1 change with doping, which misses; doped tetragonal and cubic films' static permittivity, 41% on 6 values (mark 25%), which misses; yttria-stabilised zirconia's optical permittivity, 9% on 1 value (mark 10%).", "For HfO2 and its alloys alone, the sizes were off by these amounts: static permittivity −31 to +145% (8 values).", "For ZrO2 and its alloys alone, the sizes were off by these amounts: static permittivity −11 to +27% (6 values); optical permittivity +9% (1 value).", "Laboratories differ by up to about half on these permittivities. Stiffnesses, piezoelectric constants, strained films and uncompensated vacancies weren't checked against measurements.", "Against denser k-meshes, in one or two doped cells, the semilocal permittivities, stiffnesses and e33 moved by 0.2% at most, and the shears' e by under 2%, but the one k-point splits tetragonal HfO2's two equal principal values by up to 6%.", "In 16 polar cells VASP, along our DFT code's patterns of shifts, differed on average by 2.9% in the ions' part of ε33, 3.7% in e33 and 0.6% in C33.", "In 3 doped hafnias, the standard deviation between two or three quasi-random arrangements was 0 to 2% in the monoclinic phase's mean static permittivity, 1 to 5% in the polar one's, 18 to 39% in the tetragonal one's and 7 to 43% in e33.", "In 5 doped zirconias, the standard deviation between two or three quasi-random arrangements was 0 to 1% in the monoclinic phase's mean static permittivity, 1 to 10% in the polar one's, 2 to 7% in the tetragonal one's and 3 to 32% in e33."], "doubts": ["Some of these results are doubtful; see the notes after them."], "phases": {"polar orthorhombic (Pca2₁)": {"mean_static_permittivity": {"r²SCAN+rVV10": 27.4, "r²SCAN": 29.2, "PBEsol": 28.8, "LDA": 26.4, "HSE06": 28.9}, "static_permittivity_11_22_33": {"r²SCAN+rVV10": [24.0, 29.9, 28.2], "r²SCAN": [24.9, 32.3, 30.3], "PBEsol": [25.3, 32.2, 29.0], "LDA": [23.5, 29.0, 26.5], "HSE06": [24.2, 32.1, 30.5]}, "mean_optical_permittivity": {"r²SCAN+rVV10": 5.13, "r²SCAN": 5.09, "PBEsol": 5.6, "LDA": 5.6, "HSE06": 4.72}, "e33_C_per_m2": {"r²SCAN+rVV10": -1.62, "r²SCAN": -1.86, "PBEsol": -1.61, "LDA": -1.62, "HSE06": -2.35}, "e31_C_per_m2": {"r²SCAN+rVV10": -2.29, "r²SCAN": -3.15, "PBEsol": -2.17, "LDA": -1.58, "HSE06": -3.96}, "e32_C_per_m2": {"r²SCAN+rVV10": -2.37, "r²SCAN": -2.64, "PBEsol": -2.27, "LDA": -2.07, "HSE06": -2.87}, "e15_C_per_m2": {"r²SCAN+rVV10": -0.34, "r²SCAN": -0.46, "PBEsol": -0.32, "LDA": -0.21, "HSE06": -0.59}, "e24_C_per_m2": {"r²SCAN+rVV10": 0.6, "r²SCAN": 0.51, "PBEsol": 0.64, "LDA": 0.66, "HSE06": 0.31}, "d33_pm_per_V": {"r²SCAN+rVV10": -2.0, "r²SCAN": -2.6, "PBEsol": -2.3, "LDA": -2.7, "HSE06": -5.6}, "d31_pm_per_V": {"r²SCAN+rVV10": -5.0, "r²SCAN": -10.8, "PBEsol": -4.7, "LDA": -1.8, "HSE06": -20.8}, "d32_pm_per_V": {"r²SCAN+rVV10": -4.8, "r²SCAN": -4.7, "PBEsol": -4.7, "LDA": -4.4, "HSE06": -4.4}, "d15_pm_per_V": {"r²SCAN+rVV10": -4.3, "r²SCAN": -7.4, "PBEsol": -4.3, "LDA": -2.4, "HSE06": -12.0}, "d24_pm_per_V": {"r²SCAN+rVV10": 7.2, "r²SCAN": 6.3, "PBEsol": 8.1, "LDA": 7.9, "HSE06": 3.5}, "d33f_pm_per_V": {"r²SCAN+rVV10": -5.08, "r²SCAN": -6.24, "PBEsol": -5.29, "LDA": -4.97, "HSE06": -8.4}, "C11_C22_C33_GPa": {"r²SCAN+rVV10": [308, 331, 321], "r²SCAN": [247, 319, 306], "PBEsol": [301, 320, 307], "LDA": [349, 342, 328], "HSE06": [188, 320, 292]}, "C23_C13_C12_GPa": {"r²SCAN+rVV10": [112, 92, 121], "r²SCAN": [100, 64, 91], "PBEsol": [108, 92, 121], "LDA": [123, 115, 148], "HSE06": [87, 29, 62]}, "C44_C55_C66_GPa": {"r²SCAN+rVV10": [83, 77, 104], "r²SCAN": [79, 66, 96], "PBEsol": [77, 73, 99], "LDA": [83, 84, 110], "HSE06": [80, 57, 95]}, "Hill_bulk_and_shear_moduli_GPa": {"r²SCAN+rVV10": [178, 94], "r²SCAN": [151, 88], "PBEsol": [174, 89], "LDA": [198, 97], "HSE06": [120, 84]}, "gap_eV": {"r²SCAN+rVV10": 3.53, "r²SCAN": 3.59, "PBEsol": 3.09, "LDA": 2.99, "HSE06": 4.73}, "lattice_constants_A": {"r²SCAN+rVV10": [5.304, 5.098, 5.102], "r²SCAN": [5.326, 5.112, 5.121], "PBEsol": [5.289, 5.089, 5.092], "LDA": [5.242, 5.052, 5.049], "HSE06": [5.319, 5.098, 5.111]}, "what_explains_them_in_r²SCAN+rVV10": {"volume_per_cation_site_A3": 34.49, "density_g_per_cm3": 6.612, "by_element": {"Ta": {"coordination": 6.5, "bond_A": 2.042, "bader_charge_e": 3.03, "mean_born_charge_e": 6.28, "shift_against_O_pm_per_MV_per_cm": 0.92, "shift_against_O_pm_per_percent_of_strain": -1.21}, "Zr": {"coordination": 6.6, "bond_A": 2.146, "bader_charge_e": 2.68, "mean_born_charge_e": 5.4, "shift_against_O_pm_per_MV_per_cm": 0.94, "shift_against_O_pm_per_percent_of_strain": -1.06}, "Ba": {"coordination": 6.8, "bond_A": 2.515, "bader_charge_e": 1.53, "mean_born_charge_e": 2.87, "shift_against_O_pm_per_MV_per_cm": 1.03, "shift_against_O_pm_per_percent_of_strain": -2.71}, "O": {"coordination": 3.2, "bond_A": 2.13, "bader_charge_e": -1.33, "mean_born_charge_e": -2.68}}, "largest_shear_stress_that_the_held_shape_leaves_GPa": 0.7, "anions'_mean_polar_shift_A": 0.3, "effective_polar_frequency_per_cm": 287, "ions'_part_of_the_permittivity_33": {"linear": 23.2, "between fields of ±1 MV/cm": 23.2}, "with_the_ions_clamped": {"e33_C_per_m2": 0.63, "C33_GPa": 406}, "ions'_part_of_e33_C_per_m2": {"linear": -2.25, "between strains of ±0.5%": -2.26}}}, "tetragonal (P4₂/nmc)": {"mean_static_permittivity": {"r²SCAN+rVV10": 31.3, "r²SCAN": 32.5, "PBEsol": 33.3, "LDA": 31.7, "HSE06": 31.4}, "static_permittivity's_principal_values": {"r²SCAN+rVV10": [29.1, 31.0, 33.8], "r²SCAN": [30.3, 32.4, 34.9], "PBEsol": [31.4, 32.7, 35.8], "LDA": [29.6, 31.0, 34.6], "HSE06": [30.1, 31.2, 33.0]}, "mean_optical_permittivity": {"r²SCAN+rVV10": 5.11, "r²SCAN": 5.09, "PBEsol": 5.59, "LDA": 5.58, "HSE06": 4.73}, "Hill_bulk_and_shear_moduli_GPa": {"r²SCAN+rVV10": [209, 77]}, "gap_eV": {"r²SCAN+rVV10": 3.91, "r²SCAN": 3.93, "PBEsol": 3.45, "LDA": 3.44, "HSE06": 5.07}, "lattice_constants_A": {"r²SCAN+rVV10": [5.191, 5.151, 5.184], "r²SCAN": [5.209, 5.163, 5.194], "PBEsol": [5.176, 5.141, 5.172], "LDA": [5.129, 5.1, 5.133], "HSE06": [5.193, 5.148, 5.177]}, "share_of_Hf_and_Zr_with_eight_bonds_of_those_that_vacancies_allow": {"r²SCAN+rVV10": 0.27, "r²SCAN": 0.23, "PBEsol": 0.27, "LDA": 0.31, "HSE06": 0.23}, "what_explains_them_in_r²SCAN+rVV10": {"volume_per_cation_site_A3": 34.65, "density_g_per_cm3": 6.581, "by_element": {"Ta": {"coordination": 6.2, "bond_A": 2.016, "bader_charge_e": 3.03, "mean_born_charge_e": 6.39, "shift_against_O_pm_per_MV_per_cm": 0.87}, "Zr": {"coordination": 6.5, "bond_A": 2.147, "bader_charge_e": 2.69, "mean_born_charge_e": 5.44, "shift_against_O_pm_per_MV_per_cm": 1.09}, "Ba": {"coordination": 7.9, "bond_A": 2.591, "bader_charge_e": 1.55, "mean_born_charge_e": 2.84, "shift_against_O_pm_per_MV_per_cm": 0.99}, "O": {"coordination": 3.1, "bond_A": 2.13, "bader_charge_e": -1.33, "mean_born_charge_e": -2.7}}, "largest_shear_stress_that_the_held_shape_leaves_GPa": 1.8, "anions'_mean_tetragonal_shift_along_a_b_c_A": [0.23, 0.15, 0.01], "effective_polar_frequency_per_cm": 265, "ions'_part_of_the_permittivity_33": {"linear": 26.4, "between fields of ±1 MV/cm": 26.5}}}, "monoclinic (P2₁/c)": {"mean_static_permittivity": {"r²SCAN+rVV10": 22.8, "r²SCAN": 22.8, "PBEsol": 24.0, "LDA": 21.9, "HSE06": 22.2}, "static_permittivity's_principal_values": {"r²SCAN+rVV10": [17.9, 24.6, 26.1], "r²SCAN": [18.3, 23.8, 26.2], "PBEsol": [18.7, 25.6, 27.8], "LDA": [17.4, 23.3, 24.9], "HSE06": [17.7, 23.3, 25.7]}, "mean_optical_permittivity": {"r²SCAN+rVV10": 4.95, "r²SCAN": 4.9, "PBEsol": 5.38, "LDA": 5.4, "HSE06": 4.5}, "Hill_bulk_and_shear_moduli_GPa": {"r²SCAN+rVV10": [140, 74]}, "gap_eV": {"r²SCAN+rVV10": 3.64, "r²SCAN": 3.66, "PBEsol": 3.16, "LDA": 3.14, "HSE06": 4.99}, "lattice_constants_A": {"r²SCAN+rVV10": [5.316, 5.179, 5.236], "r²SCAN": [5.364, 5.208, 5.23], "PBEsol": [5.311, 5.174, 5.226], "LDA": [5.244, 5.124, 5.199], "HSE06": [5.436, 5.217, 5.167]}, "what_explains_them_in_r²SCAN+rVV10": {"angles_deg": [90.0, 90.0, 98.4], "volume_per_cation_site_A3": 35.65, "density_g_per_cm3": 6.396, "by_element": {"Ta": {"coordination": 6.3, "bond_A": 2.034, "bader_charge_e": 3.01, "mean_born_charge_e": 6.21, "shift_against_O_pm_per_MV_per_cm": 0.67}, "Zr": {"coordination": 6.6, "bond_A": 2.141, "bader_charge_e": 2.68, "mean_born_charge_e": 5.36, "shift_against_O_pm_per_MV_per_cm": 0.73}, "Ba": {"coordination": 6.8, "bond_A": 2.501, "bader_charge_e": 1.54, "mean_born_charge_e": 2.9, "shift_against_O_pm_per_MV_per_cm": 0.77}, "O": {"coordination": 3.2, "bond_A": 2.128, "bader_charge_e": -1.33, "mean_born_charge_e": -2.66}}, "largest_shear_stress_that_the_held_shape_leaves_GPa": 1.5, "effective_polar_frequency_per_cm": 316, "ions'_part_of_the_permittivity_33": {"linear": 19.6, "between fields of ±1 MV/cm": 19.6}}}}, "changes": {"from": "ZrO2, stress-free", "the polar phase's mean static permittivity": {"r²SCAN+rVV10": 2.4, "r²SCAN": 3.4, "PBEsol": 2.4, "LDA": 1.9, "HSE06": 4.1, "methods_agree_on_the_sign": "yes"}, "the polar phase's e33, in C/m²": {"r²SCAN+rVV10": 0.04, "r²SCAN": -0.38, "PBEsol": -0.05, "LDA": 0.16, "HSE06": -0.94, "methods_agree_on_the_sign": "no"}, "the polar phase's d33 with its plane clamped, in pm/V": {"r²SCAN+rVV10": -0.65, "r²SCAN": -2.34, "PBEsol": -1.0, "LDA": -0.21, "HSE06": -4.84, "methods_agree_on_the_sign": "yes"}, "the tetragonal phase's mean static permittivity": {"r²SCAN+rVV10": -17.4, "r²SCAN": -24.3, "PBEsol": -18.2, "LDA": -8.5, "HSE06": -20.9, "methods_agree_on_the_sign": "yes"}, "the monoclinic phase's mean static permittivity": {"r²SCAN+rVV10": 3.0, "r²SCAN": 2.7, "PBEsol": 3.4, "LDA": 2.4, "HSE06": 3.0, "methods_agree_on_the_sign": "yes"}}, "r²SCAN+rVV10_structure_of_the_polar_phase": {"cell_A": [[10.608, 0.0, 0.0], [0.0, 10.196, 0.0], [0.0, 0.0, 10.204]], "fractional_positions": {"Ta": "0.9876 0.9903 0.9976; 0.4805 0.4872 0.4968; 0.5239 0.2561 0.2483; 0.2692 0.4817 0.7581", "Zr": "0.9842 0.9947 0.5014; 0.0147 0.7614 0.7478; 0.0205 0.7583 0.2502; 0.9890 0.4936 0.0019; 0.9849 0.4945 0.4976; 0.0139 0.2619 0.7524; 0.0121 0.2610 0.2526; 0.7624 0.9833 0.7513; 0.7664 0.9922 0.2469; 0.7396 0.7663 0.9964; 0.7345 0.7631 0.4913; 0.7702 0.4951 0.2447; 0.7417 0.2547 0.9922; 0.7373 0.2574 0.5017; 0.4833 0.9925 0.0024; 0.4875 0.9911 0.5002; 0.5184 0.7569 0.2466; 0.4846 0.4808 0.0058; 0.5129 0.2514 0.7447; 0.2616 0.9997 0.7470; 0.2656 0.9937 0.2509; 0.2375 0.7591 0.0041; 0.2355 0.7627 0.5020; 0.2657 0.4924 0.2509; 0.2318 0.2520 0.0040; 0.2331 0.2601 0.5014", "Ba": "0.7494 0.5058 0.7550; 0.5002 0.7491 0.7563", "O": "0.8796 0.8725 0.8851; 0.8854 0.8572 0.6244; 0.8674 0.8580 0.3703; 0.8958 0.8659 0.1233; 0.9639 0.5990 0.8317; 0.8278 0.5993 0.5323; 0.9446 0.5858 0.3031; 0.8192 0.5896 0.0601; 0.8864 0.3437 0.8861; 0.8932 0.3515 0.6153; 0.8632 0.3585 0.3718; 0.8866 0.3562 0.1268; 0.9411 0.0888 0.8289; 0.8215 0.0925 0.5682; 0.9321 0.0937 0.3209; 0.8206 0.0849 0.0652; 0.6281 0.9330 0.8913; 0.6370 0.9022 0.6114; 0.6150 0.8962 0.3685; 0.6342 0.8909 0.1286; 0.7245 0.7274 0.8112; 0.5747 0.6403 0.5314; 0.6902 0.6675 0.2979; 0.5664 0.6566 0.0506; 0.5980 0.3615 0.8909; 0.6101 0.3888 0.6015; 0.6063 0.3926 0.3646; 0.6401 0.3880 0.1265; 0.6956 0.1679 0.8033; 0.5712 0.1555 0.5663; 0.6836 0.1643 0.3167; 0.5698 0.1573 0.0872; 0.3454 0.8820 0.8878; 0.3669 0.8732 0.6104; 0.3696 0.8608 0.3685; 0.3847 0.8516 0.1243; 0.4369 0.5366 0.8171; 0.3285 0.5889 0.5738; 0.4368 0.5847 0.3205; 0.3184 0.5848 0.0716; 0.3512 0.3395 0.8759; 0.3786 0.3627 0.6266; 0.3693 0.3586 0.3791; 0.3925 0.3472 0.1351; 0.4350 0.0921 0.8218; 0.3250 0.1063 0.5759; 0.4374 0.1058 0.3180; 0.3172 0.0930 0.0779; 0.1099 0.8896 0.8809; 0.1304 0.8979 0.6270; 0.1186 0.8936 0.3761; 0.1347 0.9013 0.1229; 0.2120 0.6541 0.8135; 0.0744 0.6608 0.5701; 0.1903 0.6611 0.3205; 0.0750 0.6618 0.0740; 0.1265 0.4026 0.8726; 0.1420 0.3982 0.6298; 0.1165 0.3939 0.3750; 0.1372 0.3877 0.1259; 0.1781 0.1589 0.8260; 0.0719 0.1585 0.5726; 0.1833 0.1593 0.3209; 0.0607 0.1514 0.0682"}}, "notes_on_the_results": {"doubts": ["In every method the tetragonal cell has distorted with the cell's own period, and only 23 to 31% of the Hf and Zr that could have eight bonds keep them. That can halve its permittivity.", "In HSE06 the monoclinic cell lies 26% of the way from the pure phase to the tetragonal phase, so its permittivity can be far from an undistorted one's."]}, "run_times": ["one phase's search with PET-MAD, and its r²SCAN+rVV10 relaxations in our DFT code, 6 runs (96 atoms): 244 to 1,599 s each on 8 vCPUs (AMD EPYC, Intel Xeon).", "r²SCAN+rVV10 relaxations and responses to fields and strains, for 3 phases, in our DFT code (96 atoms): 3,066 s on 16 vCPUs (AMD EPYC).", "the phases relaxed again in r²SCAN, in our DFT code, with steps from PET-MAD (96 atoms): 169 s on 8 vCPUs (AMD EPYC).", "r²SCAN relaxations and responses to fields and strains, for 3 phases, in our DFT code (96 atoms): 4,036 s on 16 vCPUs (Intel Xeon).", "the phases relaxed again in PBEsol, in our DFT code, with steps from PET-MAD (96 atoms): 156 s on 8 vCPUs (AMD EPYC).", "PBEsol relaxations and responses to fields and strains, for 3 phases, in our DFT code (96 atoms): 2,147 s on 16 vCPUs (Intel Xeon).", "the phases relaxed again in LDA, in our DFT code, with steps from PET-MAD (96 atoms): 1,119 s on 8 vCPUs (Intel Xeon).", "LDA relaxations and responses to fields and strains, for 3 phases, in our DFT code (96 atoms): 1,011 s on 16 vCPUs (AMD EPYC).", "HSE06 relaxations and responses to fields and strains, for 3 phases, in our DFT code (96 atoms): 440 s on one H100."]}